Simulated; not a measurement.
{"formula": "Zr3Ni2Zn9", "space_group": "Immm", "property": "electric field gradients and quadrupole couplings", "method": {"name": "r²SCAN", "program": "our DFT code", "known_error": "In our tests on 74 crystals, 83 quadrupole couplings of various elements lay typically 10% from the measured ones, and within 25% four times in five, though small ones can be far off."}, "notes": ["The gradients are for atoms at rest. Vzz is the tensor's principal value of largest size. A coupling is the size of eQVzz/h, for the isotope's tabulated quadrupole moment Q (Stone, IAEA, INDC(NDS)-0833, 2021). A site's number counts its element's sites in the structure's order.", "The gradient at Ni is less sure than the known error says. In our repeats of gradients over 0.3 × 10²¹ V/m² that passed our other checks, our DFT code's and VASP's sizes differed by over a quarter at 17 of 48 sites of Ni and 12 of 44 of Ir, against 4% of all others."], "caution": "Some of these results are doubtful; see the notes after them.", "values": {"sites": {"Zr1": {"Vzz_1e21_V_per_m2": -11.6, "asymmetry": 0.42, "isotope": "91Zr", "quadrupole_coupling_size_MHz": 49.5, "highest_NQR_line_MHz": 14.4}, "Zr2": {"Vzz_1e21_V_per_m2": -9.25, "asymmetry": 0.34, "isotope": "91Zr", "quadrupole_coupling_size_MHz": 39.4, "highest_NQR_line_MHz": 11.6}, "Ni": {"Vzz_1e21_V_per_m2": -1.06, "asymmetry": 0.41, "isotope": "61Ni", "quadrupole_coupling_size_MHz": 4.15, "highest_NQR_line_MHz": 2.13}, "Zn1": {"Vzz_1e21_V_per_m2": -5.09, "asymmetry": 0.39, "Vzz_axis": "along a", "isotope": "67Zn", "quadrupole_coupling_size_MHz": 15.0, "highest_NQR_line_MHz": 4.38}, "Zn2": {"Vzz_1e21_V_per_m2": 4.05, "asymmetry": 0.35, "Vzz_axis": "along c", "isotope": "67Zn", "quadrupole_coupling_size_MHz": 11.9, "highest_NQR_line_MHz": 3.5}, "Zn3": {"Vzz_1e21_V_per_m2": 4.07, "asymmetry": 0.07, "Vzz_axis": "towards a neighbouring Zn", "isotope": "67Zn", "quadrupole_coupling_size_MHz": 12.0, "highest_NQR_line_MHz": 3.59}}}, "structure": {"cell": {"a": 4.172, "b": 8.854, "c": 11.498}, "sites": [["Zr", "2a", 0, 0, 0], ["Zr", "4i", 0, 0, 0.2992], ["Ni", "4h", 0, 0.1577, 0.5], ["Zn", "2d", 0.5, 0, 0.5], ["Zn", "8l", 0, 0.2792, 0.1332], ["Zn", "8l", 0, 0.3635, 0.3524]], "relaxed_in": "r²SCAN", "starting_structure": "a calculated one from the Alexandria database"}, "ground_state": {"method": "r²SCAN", "program": "our DFT code", "energy_above_hull_meV_per_atom": 30, "magnetic_order": "none"}, "notes_on_the_results": {"notes": ["At Zr1, Zr2 and Ni, a coarser mesh of k-points may change the gradient by up to a quarter, or by 0.04 × 10²¹ V/m² where it is small."]}, "run_times": {"this_property": ["Our DFT code, r²SCAN single point with electric field gradients, 2 runs (14 atoms): 16 s (432 k-points) and 22 s (864 k-points) on 16 vCPUs (AMD EPYC)."]}}